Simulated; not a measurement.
{"formula": "NdCuSi", "space_group": "P6_3/mmc", "property": "orbital make-up of the electronic states", "method": {"name": "r²SCAN, with Löwdin's projections of the states", "program": "our DFT code", "known_error": "In our tests on 61 crystals, our DFT code and VASP agreed within 0.05 eV on a centre and 1 point on a share nine times in ten, but another choice of orbitals often changes a share by 10 to 60% of itself, and typically moves a centre by 0.1 eV, or by 0.3 for an early metal's d and 0.7 for a metal's p."}, "notes": ["Our DFT code projects the states on free atoms' orbitals, made orthogonal by Löwdin's method, and our own script averages over energy, so counts and shares are approximate.", "A shell's centre is the mean energy of the middle 80% of its filled states, over all its element's atoms, and its marks are the means around their 10% and 90% points. Its count includes its share of the bonds, so a formally empty shell has one too.", "Energies are from the Fermi level, and states are counted down to −12 eV, or −17 for Nd 5d and Si 3p. A shell may have gaps between its marks, so its centre is a mean and needn't be a level. Weight in a distant band can pull a mark far out, and the centre too.", "Densities of states are of both spins, and are converged to about 5%, except beside narrow peaks and in dips. Those at the Fermi level are averaged over about 0.1 eV, so beside a steep edge they take in its tail.", "The rest of the states lies in shells that aren't named, such as most elements' outer s, or in no orbital, as between the atoms. Most metals' empty p shells aren't projected on, so their neighbours' counts and shares take in part of that weight.", "The d shell of Nd is wide enough to take in part of the neighbours' states, so its weight in the filled states and at the Fermi level can be too high.", "The remaining notes are on the crystal's structure and ground state.", "Nd is calculated as trivalent, with its 4f electrons held in the core, so their moment and levels are left out. Its PAW file is pslibrary's, regenerated with an added f projector that was set by agreement with VASP."], "caution": "The crystal's structure or ground state is in some doubt; see the notes after the results.", "values": {"filled_shells": {"Nd 5d": {"electrons_per_atom": 2.1, "centre_eV": -2.45, "lower_mark_eV": -6.7, "upper_mark_eV": -0.5}, "Cu 3d": {"electrons_per_atom": 9.7, "centre_eV": -3.4, "lower_mark_eV": -4.0, "upper_mark_eV": -2.5}, "Si 3p": {"electrons_per_atom": 3.4, "centre_eV": -2.27, "lower_mark_eV": -4.6, "upper_mark_eV": -0.7}}, "states_at_the_fermi_level_per_eV_per_atom": 0.43, "mean_states_per_eV_per_atom_in_ranges_from_the_fermi_level": {"−1.5 to 0 eV": 0.64, "−0.3 to 0 eV": 0.24, "0 to 0.3 eV": 0.79, "0 to 1.5 eV": 0.43}, "shares_at_the_fermi_level_percent": {"Nd 5d": 65, "Si 3p": 16, "Cu 3d": 6, "the rest": 13}, "states_at_the_fermi_level_per_eV_per_atom_of_its_element": {"Nd 5d": 0.85, "Cu 3d": 0.079, "Si 3p": 0.21}}, "structure": {"cell": {"a": 4.162, "c": 8.121}, "sites": [["Nd", "2a", 0, 0, 0], ["Cu", "2c", "1/3", "2/3", 0.25], ["Si", "2d", "1/3", "2/3", 0.75]], "relaxed_in": "r²SCAN", "starting_structure": "a measured one from the Crystallography Open Database"}, "ground_state": {"method": "r²SCAN", "program": "our DFT code", "energy_above_hull_meV_per_atom": 0, "magnetic_order_without_4f_moments": "none"}, "notes_on_the_results": {"notes": ["Within 1.5 eV of the Fermi level the density of states, per eV and atom and averaged over about 0.1 eV, is highest (1.49) at −0.90 eV. It stays above half of that from −1.08 to −0.73 eV. Within 1.5 eV of the Fermi level it is lowest (0.13) at +1.45 eV.", "The remaining notes are on the crystal's structure and ground state.", "Learned potentials relaxed some other structures of this formula and put them higher, and DFT didn't calculate them, so one may still be lower."]}, "run_times": {"this_property": ["Our DFT code, r²SCAN single point with density of states (6 atoms, 500 k-points, 2,592-point k-mesh for the density of states): 27 s on 4 vCPUs (AMD EPYC)."]}}